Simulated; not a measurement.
{"fragment": "O", "formula": "O", "covered_by": "CO*, 10 in the cell, or 9.0 a nm²", "face": "Mo(321)", "about": "Part of a network of reactions for the thermal atomic layer deposition of Mo on itself. The slab was cut from the crystal at rev-vdW-DF2's lattice (a = 3.149 Å), and is 8.2 Å thick, with its lowest 45% of atoms held. It has narrow (110) terraces, between close-packed steps. In rev-vdW-DF2's tests of this slab with Cl, CO and an adatom, a finer k-mesh than the energies' moved an energy of adsorption by up to 0.02 eV (0.9%), a wider cell (where the site was the same) by 0.010 eV (0.5%), and more held layers by 0.007 eV (0.4%), where the percentages are of those energies' mean size.", "method": "Plane-wave PAW DFT in our DFT code. rev-vdW-DF2 made the structures and vibrations, from starts that learned potentials proposed, and r²SCAN+rVV10, optB88-vdW and RPBE are single points on those structures. optB88-vdW is close kin to rev-vdW-DF2, so their agreement shows little. RPBE has no dispersion, so it binds large fragments too weakly, to the slab and to each other. A star marks what is adsorbed. Energies are electronic, with no zero-point energy unless they say so. PET-MAD ran with D3 dispersion. The slab is Mo66, with its lowest 30 atoms held, in a cell of 1.11 nm² by 25 Å, with a dipole correction. Its k-mesh is 2×2 shifted for structures and 3×3 for energies, which are extrapolated from a Gaussian smearing of 0.2 eV. Each energy had a search for lower electronic states. rev-vdW-DF2's also tested for a magnet, and the other methods have spin only where it found one. In a bond or a structure the slab's atoms are marked (s) and the layer's (l), and z is from the slab's highest atom under the layer alone. Atoms count as bonded within 1.22 times the sum of their covalent radii plus 0.1 Å, and hollows of different stacking aren't told apart. Wavenumbers are with the slab held still, so by the reduced mass the stretch of a bond to one of its atoms is too low, by up to about half where that atom is much the lighter. The layer is held still too, so the stretch of a heavy atom's bond to one of its light atoms can be several times too low. The layer's copies are spectators, and whatever the equation names is added to them. Every structure has that same count, which stay whole on the slab but are arranged anew, and its energy is taken against the layer alone, as its own search arranged it, which needn't be the lowest way. What is added can squeeze the spectators into the rest of a small cell, which can cost more than on a wide face at this coverage. Only a metal atom that is added, bare or in a complex, may bond to spectators, and not if one of its ligands is their like. Any other bond to one counts as another species, and so as another step. Whether such a layer would form, or last at a process's temperature, isn't tested here.", "the_layer_alone_in_rev-vdW-DF2": {"copies_by_their_bonds": {"C to 4 Mo; O to 1 Mo": 3, "C to 3 Mo; O to 2 Mo": 2, "C to 1 Mo": 2, "C to 2 Mo; O to 1 Mo": 1, "C to 3 Mo": 1, "C to 3 Mo; O to 1 Mo": 1}}, "known_errors": ["Against 9 binding energies of H, O and small molecules on Ru, Rh and Ir, derived from measurements, the mean absolute error was 0.33 eV (29% of the mean size) in rev-vdW-DF2, 0.49 (43%) in r²SCAN+rVV10, 0.33 (29%) in optB88-vdW and 0.29 (25%) in RPBE. In rev-vdW-DF2, all of them were too strong. RPBE's error is mostly that of NH₃ and two alkanes, which it binds too weakly or not at all. In rev-vdW-DF2, 7 differences between them of over 0.2 eV (0.61 on average) were 25% off, and 100% had the right sign. So rev-vdW-DF2 missed our pass mark (0.2 eV and 25%, with differences under 50% off and 85% right in sign). Trends between faces are barely tested. No measured case had a halogen, a precursor or a large ligand, or was on Mo or a compound.", "That check is of clean faces. Among spectators only two values were checked, water's binding among O on Ru and CO's barrier to burning among O on Rh (with 0.44 of a layer, against the measured 0.5), and the mean absolute error was 0.18 eV (20% of the mean size) in rev-vdW-DF2, 0.33 (37%) in r²SCAN+rVV10, 0.18 (21%) in optB88-vdW and 0.27 (30%) in RPBE. These are too few for a pass.", "A lower arrangement may exist. A fragment that is no step's reactant has seldom had such a start.", "Of 161 random states and tops on covered faces, a search twice as long from another seed found one lower by over 0.1 eV for 29 (18%), by 1.12 eV at most, and only a higher one for 25. It found one for 1 of the 2 that had none.", "In 14 random cases with no spin in the narrower cells, VASP's r²SCAN+rVV10 gave the saddles' heights over their two ends within 0.008 eV of this program's on average (1.0% of their mean size), and 0.04 eV at worst."], "search": "The learned potential PET-MAD relaxed 68 starts, and then 32 changes to the lowest. Some were set aside, as it bonded to a spectator (5 starts). Another learned potential relaxed the lowest again. DFT relaxed 5 of the proposed structures.", "reaction": "H2O(g) → O* + H2(g)", "its_energy_eV": {"covered": {"rev-vdW-DF2": -1.42, "r²SCAN+rVV10": -1.35, "optB88-vdW": -1.25, "RPBE": -0.13, "range": "1.29 eV, 124% of their mean size (0.17 eV without RPBE)", "signs": "agree"}, "clean": {"rev-vdW-DF2": -1.82, "r²SCAN+rVV10": -1.94, "optB88-vdW": -1.89, "RPBE": -1.43}}, "rise_from_the_clean_face_eV": {"rev-vdW-DF2": 0.4, "r²SCAN+rVV10": 0.59, "optB88-vdW": 0.64, "RPBE": 1.3, "range": "0.90 eV, 123% of their mean size (0.24 eV without RPBE)", "signs": "agree"}, "in_rev-vdW-DF2": {"bonded": "O to 3 Mo", "bonded_on_the_clean_face": "O to 3 Mo", "bonds_to_the_slab_Å": {"O1–Mo(s)": [1.96, 2.04, 2.08]}, "bader_charge_e": -1.02, "work_function_eV": {"the_layer_alone": 5.98, "with_it": 5.94}, "wavenumbers_cm-1": "376 443 529", "to_the_nearest_spectators_Å": ["O1–C(l) 2.90", "O1–C(l) 3.08", "O1–C(l) 3.20"], "structure_Å": "O1 0.00 0.00 0.41; Mo(s) -1.41 0.60 -0.99; Mo(s) 0.58 -1.31 -1.05; Mo(s) 1.35 1.31 -0.12; C(l) -1.02 -2.64 -0.22; C(l) -2.94 -0.66 -0.20; C(l) 2.34 -2.15 0.79"}, "run_times": ["a search for a fragment's layers with the learned potential PET-MAD (110 atoms): 4,876 s on 16 vCPUs (AMD EPYC).", "anneals by molecular dynamics, and relaxations with a learned potential, and not DFT (86 atoms): 76 s on one shared H100.", "relaxations with a learned potential, and not DFT, 2 runs (86 to 87 atoms): 1 to 2 s each on one shared H100.", "rev-vdW-DF2 relaxation of a slab in our DFT code, 10 runs (86 to 87 atoms): 137 to 546 s each on 16 vCPUs (AMD EPYC, Intel Xeon).", "rev-vdW-DF2 single point on a slab in our DFT code, with a search for lower electronic states, 3 runs (86 to 87 atoms): 34 to 790 s each on 16 vCPUs (AMD EPYC, Intel Xeon).", "a search for a fragment's poses with the learned potential PET-MAD (67 atoms): 57 s on 16 vCPUs (AMD EPYC).", "a search for a fragment's poses among spectators with the learned potential PET-MAD (87 atoms): 387 s on 16 vCPUs (AMD EPYC).", "r²SCAN+rVV10 single point on a slab in our DFT code, with a search for lower electronic states, 2 runs (86 to 87 atoms): 206 to 269 s each on 16 vCPUs (AMD EPYC).", "optB88-vdW single point on a slab in our DFT code, with a search for lower electronic states, 2 runs (86 to 87 atoms): 91 to 127 s each on 16 vCPUs (AMD EPYC, Intel Xeon).", "RPBE single point on a slab in our DFT code, with a search for lower electronic states, 2 runs (86 to 87 atoms): 60 to 72 s each on 16 vCPUs (AMD EPYC).", "rev-vdW-DF2 force constants of an adsorbate by finite differences in our DFT code (87 atoms): 223 s on 16 vCPUs (Intel Xeon)."]}